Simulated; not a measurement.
{"formula": "FeSb2O4", "space_group": "Pbam", "property": "the electronic and static permittivities, Born charges and optical vibrations at Γ", "method": {"name": "the dielectric response, starting from the crystal as relaxed in RPBE", "program": "our DFT code", "run_in": "RPBE", "as_run": ["Our DFT code calculated the response to a field and the vibrations at Γ by perturbation theory in RPBE, for the relaxed crystal, in its magnetic order."], "by_quantity": ["birefringence: RPBE, of the electrons alone, at long wavelengths; in size", "refractive index: RPBE, of the electrons alone, at long wavelengths"], "in_general": "Perturbation theory gives the electronic permittivity and, except in most magnets, the Born charges. Where it can't take the ground state's functional, another stands in. Harmonic vibrations give the ions' part. Against measurements, r²SCAN's electronic permittivity was typically 5% off (HSE06's 2%), at worst 31% high or 66% low, and the top frequency 3%. Across 120 crystals, r²SCAN's static permittivity was typically 4% off below 20, and 21% above. Our DFT code gives the electrons' response and force constants. A repeat uses VASP. Our own scripts take slopes where runs give only forces or Berry phases, impose symmetry and sum rules, find the modes, and apply Gonze and Lee's formulas.", "caveats": ["In our tests r²SCAN's ε∞ was 7% above measurement in GaAs, but 29% in Cu₂O, whose band edge has d states."]}, "notes": ["Our DFT code calculated the response to a field and the vibrations at Γ by perturbation theory in RPBE, for the relaxed crystal, in its magnetic order."], "caution": "Some of these results are doubtful; see the notes after them.", "values": {"electronic_permittivity": 5.97, "static_permittivity": 12.7, "refractive_index": 2.444, "birefringence": 0.296, "lowest_optical_vibration_at_Γ_in_cm⁻¹": 40, "highest_vibration_at_Γ_without_the_longitudinal_shift_in_cm⁻¹": 666, "highest_vibration_at_Γ_with_the_longitudinal_shift_in_cm⁻¹": 666}, "structure": {"cell": {"a": 8.815, "b": 9.097, "c": 5.969}, "sites": [["Fe", "4e", 0, 0, 0.2237], ["Sb", "4g", 0.1608, 0.3242, 0], ["Sb", "4h", 0.1835, 0.6742, 0.5], ["O", "4g", 0.1444, 0.1075, 0], ["O", "4h", 0.0975, 0.1323, 0.5], ["O", "8i", 0.183, 0.8288, 0.2489]], "relaxed_in": "RPBE", "starting_structure": "a measured one from the Crystallography Open Database"}, "notes_on_the_results": {"notes": ["Electronic permittivity ε∞, with the ions held: 5.49 along a, 5.48 along b and 6.95 along c, with a mean of 5.97. Well below the gap and above the vibrations, the mean gives a refractive index of 2.444, and the birefringence is 0.296. In RPBE, whose gaps are usually too narrow, the least direct gap is only 0.44 eV, so the index and the figures that follow from it may be too large. In our tests r²SCAN's ε∞ was 7% above measurement in GaAs, but 29% in Cu₂O, whose band edge has d states.", "Born charges in e, as means over directions: Fe +2.51, Sb1 +2.83 (principal values +2.02, +3.17 and +3.29), Sb2 +3.08 (principal values +1.90, +3.62 and +3.74), O1 −1.83 (principal values −3.12, −1.22 and −1.15), O2 −2.28 (principal values −3.14, −2.32 and −1.37), O3 −2.16 (principal values −3.49, −2.13 and −0.85).", "Static permittivity, with the ions free and the cell held: 10.4 along a, 11.4 along b and 16.2 along c, with a mean of 12.7. Of the 6.69 that the ions add to the mean, 0.94 comes from the vibration at 82 cm⁻¹ (kinetic energy 48% O, 29% Fe and 23% Sb), 0.93 from that at 263 cm⁻¹ (84% O and 16% Fe) and 0.71 from that at 507 cm⁻¹ (93% O). The lowest vibration that adds 0.1 or more is at 70 cm⁻¹ (79% Sb and 13% O), and adds 0.24. The polar vibrations' mean frequency, weighted by what each adds and taken over inverse squares, is 139 cm⁻¹.", "Optical vibrations at Γ, without the longitudinal shift, run from 40 to 666 cm⁻¹, and number 81. The lowest one's kinetic energy is 79% Sb and 20% O, and the highest one's 93% O. With the field that a long polar wave brings, the polar vibrations reach 647 cm⁻¹ at most, so the highest frequency is still the 666 of one that isn't polar."], "on_the_method": {"caveats": ["In RPBE, whose gaps are usually too narrow, the least direct gap is only 0.44 eV, so the index and the figures that follow from it may be too large."]}}, "run_times": {"this_calculation": ["Our DFT code, RPBE DFPT Γ-point phonons, permittivity and Born charges with their ground state (28 atoms, 90 k-points, 360-point k-mesh for the field's response in a reduced basis, spin-polarised): 92 min on 32 vCPUs (AMD EPYC)."]}}